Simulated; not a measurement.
{"formula": "Sc4PdCu2Ag", "space_group": "R-3m", "property": "plasma frequency and Fermi velocity", "method": {"name": "r²SCAN", "program": "The DFT code and BoltzTraP2 26.3.1", "known_error": "In our tests on 28 metals, its plasma frequencies missed the measured ones by 13% in the median and were mostly too high, most of all in the magnets Fe and FeSn, at 1.7 and 2.6 times the measured."}, "notes": ["BoltzTraP2 interpolated the bands from 1030 irreducible k-points. The sums over the Fermi surface are at 300 K, without spin–orbit coupling. The plasma frequency is Drude's, unscreened. All electrons are taken to have one mean free path λ, which isn't calculated. Correlations that make electrons heavier are left out."], "values": {"plasma_frequency_eV": 4.89, "rms_fermi_velocity_1e5_m_per_s": 5.05, "resistivity_times_mean_free_path_1e-16_ohm_m2": 10.9, "lowest_plasma_frequency_eV": 4.84, "highest_plasma_frequency_eV": 4.92, "resistivity_times_mean_free_path_along_best_axis_1e-16_ohm_m2": 10.8, "resistivity_times_mean_free_path_along_worst_axis_1e-16_ohm_m2": 11.1}, "structure": {"cell": {"a": 4.666, "c": 22.867}, "sites": [["Sc", "6c", 0, 0, 0.1222], ["Sc", "6c", 0, 0, 0.3725], ["Pd", "3a", 0, 0, 0], ["Cu", "6c", 0, 0, 0.2475], ["Ag", "3b", 0, 0, 0.5]], "relaxed_in": "r²SCAN", "starting_structure": "a calculated one from the Alexandria database"}, "ground_state": {"method": "r²SCAN", "program": "dft", "energy_above_hull_meV_per_atom": 14, "magnetic_order": "none"}, "notes_on_the_results": {"notes": ["The plasma frequency is 4.92 eV in the ab plane and 4.84 along c, with a root mean square of 4.89. On their own k-mesh, these sums have 0.64 states per eV and atom at the Fermi level.", "The resistivity times λ is 10.8 × 10⁻¹⁶ Ω m² in the ab plane and 11.1 along c, with a harmonic mean of 10.9."]}, "run_times": {"this_property": ["r²SCAN single point with band energies, 2 runs (8 atoms, 338 k-points): 14 s (bands at 58 k-points) and 20 s (bands at 144 k-points) on 4 vCPUs (AMD EPYC).", "r²SCAN single point with band energies, 5 runs (8 atoms, 338 k-points): from 11 s (bands at 320 k-points) to 22 s (bands at 1,030 k-points) on 16 vCPUs (AMD EPYC), summing to 77 s.", "BoltzTraP2, band interpolation and Boltzmann transport, 4 runs (8 atoms, 5 bands): from 5 s (58 irreducible k-points) to 12 s (1,030 irreducible k-points) on 4 vCPUs (AMD EPYC), summing to 29 s.", "Together these used 25 vCPU-minutes."]}}